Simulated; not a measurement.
{"formula": "Cs2LiAg3F12", "space_group": "R-3", "property": "refractive index and optical absorption", "method": {"name": "r²SCAN by independent particles, moved to HSE06's gap, without excitons, local fields, phonons or spin–orbit coupling", "program": "dft", "known_error": "In our tests on 54 crystals with direct gaps over 1.2 eV, it missed the refractive index measured below the gap by 3% on average, while Abbe numbers were about a quarter too high, and absorption near the edge was often only half the measured."}, "notes": ["If this gap lies between the filled and the empty d levels of Ag, excitations within that shell can absorb light far below it.", "The onsets share the error of HSE06's gap. In our one test on a compound with trivalent Cu, Ag or Au, the mixed-valent AgO, HSE06's gap was a few tenths of an eV narrower than the measured one, though it often overstates other metals' gaps between d levels.", "The remaining notes are on the crystal's structure and ground state.", "In our tests on oxides and fluorides of Cu or Ag that is beyond divalent, the gap in r²SCAN was typically 45 to 65% narrower than HSE06's, which may itself be too wide."], "structure": {"cell": {"a": 7.825, "c": 16.87}, "sites": [["Cs", "6c", 0, 0, 0.3684], ["Li", "3a", 0, 0, 0], ["Ag", "9d", 0.5, 0, 0.5], ["F", "18f", 0.0278, 0.2267, 0.9318], ["F", "18f", 0.0671, 0.5872, 0.8888]], "relaxed_in": "r²SCAN", "starting_structure": "a guess, made by putting other elements into another crystal's structure, and relaxing or resizing it with learned potentials"}, "values": {"refractive_index_at_long_wavelengths": 1.69, "electronic_permittivity": 2.84, "refractive_index_at_589_nm": 1.73, "refractive_index_at_589_nm_by_polarisation": {"across c": 1.68, "along c": 1.84}, "birefringence_at_long_wavelengths": 0.14, "birefringence_at_589_nm": 0.158, "abbe_number": 20, "onset_of_direct_absorption_at_1_per_μm_eV": 3.77, "onset_above_band_gap_eV": 0.15, "onset_of_direct_absorption_at_10_per_μm_eV": 4.19, "direct_absorption_at_589_nm_per_μm": 0, "efficiency_of_an_ideal_solar_cell_0.5_μm_thick_by_direct_absorption_percent": 0.4}, "ground_state": {"method": "r²SCAN", "program": "dft", "energy_above_hull_meV_per_atom": 0, "magnetic_order": "none"}, "notes_on_the_results": {"notes": ["Every transition is moved up by 1.63 eV, which makes the least direct gap 3.66 eV, as in HSE06. The band gap in HSE06 is 3.62 eV, and without phonons nothing is absorbed between the two.", "The transition across r²SCAN's least direct gap, at Γ, is forbidden or nearly so: its Kane energy 2|p|²/m is under 0.01 eV. The first transition at that point whose mean Kane energy is 1 eV or more lies 2.93 eV higher.", "The polarisations' onsets lie close together: their spread, from where one reaches 1 per μm to where all do, is 0.01 eV.", "Up to 11 eV, the mean ε₂, smoothed by 0.1 eV, has peaks of 1.3 at 4.3 eV, 2.6 at 5.2 eV and 6.5 at 6.3 eV.", "In hindsight, the test on AgO probably shows no error of HSE06's."]}, "run_times": {"this_property": ["HSE06 single point with band energies (18 atoms, 50 k-points, bands at 3 k-points): 37 s on 16 vCPUs (AMD EPYC).", "r²SCAN single point with independent-particle optics (18 atoms, 4×4×4 k-mesh, 142 bands, k·p interpolation between the k-points): 24 s on 4 vCPUs (AMD EPYC).", "r²SCAN single point with independent-particle optics (18 atoms, 4×4×4 k-mesh, 1 k-point for the optics, 28 empty bands): 21 s on 4 vCPUs (Intel Xeon).", "Together these used 13 vCPU-minutes."]}}